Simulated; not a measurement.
{"formula": "C13H7F4N", "space_group": "P2_1", "property": "spin–orbit splittings at the band edges", "method": {"name": "r²SCAN with spin–orbit coupling", "program": "dft", "known_error": "In our tests on 11 semiconductors with no atom heavier than tellurium, r²SCAN's split-off energies were typically 5% under the measured ones (in Carrier and Wei, arXiv:cond-mat/0403409), while its gaps are usually too narrow, and its spin splittings have had only one test against measurement (Sakano et al., arXiv:1205.3005)."}, "notes": ["The bands, and so the gap, were made self-consistent with spin–orbit coupling, with no atom moved.", "Coordinates of k are in the reciprocal axes of the conventional cell.", "The remaining notes are on the crystal's structure and ground state.", "In a crystal of molecules, the gap in r²SCAN+rVV10 was typically 35 to 45% narrower than by G₀W₀ in our tests."], "structure": {"cell": {"a": 10.88, "b": 3.61, "c": 12.903, "beta": 98.45}, "sites": [["C", "2a", 0.122, 0.0098, 0.131], ["C", "2a", 0.1317, 0.504, 0.646], ["C", "2a", 0.1412, 0.9396, 0.0292], ["C", "2a", 0.1551, 0.4248, 0.546], ["C", "2a", 0.2154, 0.9374, 0.2147], ["C", "2a", 0.2216, 0.6499, 0.724], ["C", "2a", 0.2531, 0.7854, 0.0076], ["C", "2a", 0.2732, 0.5, 0.5237], ["C", "2a", 0.274, 0.6865, 0.9024], ["C", "2a", 0.3268, 0.7946, 0.1939], ["C", "2a", 0.3384, 0.7262, 0.6957], ["C", "2a", 0.3454, 0.717, 0.0923], ["C", "2a", 0.3654, 0.6535, 0.596], ["H", "2a", 0.0341, 0.1204, 0.1472], ["H", "2a", 0.0702, 0.0019, 0.9637], ["H", "2a", 0.0849, 0.3027, 0.488], ["H", "2a", 0.2031, 0.9909, 0.295], ["H", "2a", 0.3646, 0.5658, 0.8951], ["H", "2a", 0.4081, 0.8562, 0.7525], ["H", "2a", 0.456, 0.715, 0.575], ["N", "2a", 0.1901, 0.7299, 0.8225], ["F", "2a", 0.0179, 0.427, 0.6694], ["F", "2a", 0.2985, 0.4178, 0.4271], ["F", "2a", 0.4194, 0.7215, 0.2719], ["F", "2a", 0.4551, 0.568, 0.0777]], "relaxed_in": "r²SCAN+rVV10", "starting_structure": "a measured one from the Crystallography Open Database"}, "values": {"r²SCAN_gap_without_the_coupling_eV": 2.32, "r²SCAN_gap_with_the_coupling_eV": 2.32, "valence_top_at": "near k = (0.17, 0, −0.5)", "conduction_bottom_at": "near k = (0.08, 0.5, 0.42)", "valence_spin_splitting_meV": 0, "valence_spin_splitting_coefficient_α_eV_Å": "under 0.05", "conduction_spin_splitting_meV": 0}, "ground_state": {"method": "r²SCAN+rVV10", "program": "dft", "energy_above_hull_meV_per_atom": 361, "magnetic_order": "none"}, "notes_on_the_results": {"notes": ["Without the coupling, neither edge is a threefold level that lies clear of the other bands, so no split-off energy is given.", "Spins at the valence edge: the band's two branches lie within 1 meV of each other. Near the zone-boundary point k = (0, 0, 0.5) they have no splitting that is linear in k, or one with a coefficient under 0.05 eV Å.", "Spins at the conduction edge: the band's two branches lie within 1 meV of each other. At the zone-boundary point k = (0, 0.5, 0.5) the level is fourfold, or nearly, so no one linear coefficient describes it."]}, "run_times": {"this_property": ["r²SCAN single point, 2 runs (50 atoms): 9 s (20 k-points) and 21 s (84 k-points) on 16 vCPUs (Intel Xeon).", "r²SCAN single point with band energies, 3 runs (50 atoms, 20 k-points): from 9 s (bands at 10 k-points) to 40 s (bands at 60 k-points) on 16 vCPUs, summing to 69 s.", "r²SCAN+SOC single point with band energies (50 atoms, 20 k-points, with a search for the band edges over many further k-points): 6.9 min on 16 vCPUs (Intel Xeon).", "Together these used 2.3 vCPU-hours."]}}